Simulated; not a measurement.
{"formula": "YCoC2", "space_group": "Cmcm", "property": "optical response and colour of a metal", "method": {"name": "r²SCAN", "program": "dft", "known_error": "In our tests on 21 metals, its reflectance near 633 nm missed the measured one by 4 percentage points in the median, but by 19 to 28 in copper, TiN and AuAl₂, and in an earlier test by 38 in VN."}, "notes": ["The spectrum is that of independent particles, without local fields or spin–orbit coupling. The free electrons' damping isn't calculated, but taken as 0.1 eV. The transitions between bands are smeared by 0.1 eV, and their lifetimes, which would smooth peaks and dips, are left out.", "A reflectance is a flat surface's at normal incidence, and the colour is that of its mirror reflection in daylight. They and ε are means over polarisations. The film is free-standing and has that mean ε, and the sunlight is AM1.5G. The sphere is far smaller than the wavelength, and a value for a range is a mean over photon energy.", "The lowest plasmon is taken as the first energy at which ε₁ rises through zero with an ε₂ under 2, or under 5 if that zero is sharp. The strongest peak of energy loss can lie far higher. Over 8 eV ε₁ often grazes zero, so the plasmon can be many eV wide, and another zero could have counted. Its energy hasn't been tested against measurement.", "The remaining notes are on the crystal's structure and ground state.", "The crystal lies 38 meV per atom above another structure of this formula, one built by analogy with a form of SmCoC₂, in space group Cc.", "r²SCAN puts the magnetic metals Cr, Fe and Co too low in energy beside many of their compounds, so one that has been made can seem unstable, most of all where that element is among its competing phases."], "caution": "The crystal's structure or ground state is in some doubt; see the notes after the results.", "structure": {"cell": {"a": 4.118, "b": 9.186, "c": 4.852}, "sites": [["Y", "4c", 0, 0.3196, 0.25], ["Co", "4a", 0, 0, 0], ["C", "8g", 0.169, 0.5845, 0.25]], "relaxed_in": "r²SCAN", "starting_structure": "a calculated one from the Alexandria database"}, "values": {"unscreened_plasma_energy_of_free_electrons_eV": 1.93, "least_unscreened_plasma_energy_over_polarisations_eV": 1.36, "polarisation_of_plasmon_and_onset": "along a", "lowest_plasmon_eV": 14.87, "interband_onset_eV": null, "reflectance_percent": {"450 nm": 48, "550 nm": 50, "633 nm": 47, "650 nm": 46}, "permittivity_at_633_nm": {"ε1": 5.4, "ε2": 17}, "interband_ε2": {"0.5 eV": 34, "0.75 eV": 26, "1 eV": 26, "1.25 eV": 22, "1.5 eV": 20, "2 eV": 17, "3 eV": 11, "5 eV": 7.8}, "colour_CIELAB": {"L*": 76, "a*": -3, "b*": 2, "C*": 3}, "sunlight_absorbed_by_an_opaque_piece_percent": 52, "daylight_through_a_10_nm_film_percent": 28, "width_of_hyperbolic_range_eV": 0.0, "absorption_of_a_small_sphere_in_water_um2_per_um3": {"400 to 700 nm": 14, "700 to 1350 nm": 4.0}, "mean_interband_ε2_from_800_to_2500_nm": 25}, "ground_state": {"method": "r²SCAN", "program": "dft", "energy_above_hull_meV_per_atom": 38, "magnetic_order": "none"}, "notes_on_the_results": {"notes": ["The free electrons' plasma energy is 1.93 eV (2.5 along a, 1.4 along b and 1.8 along c). The plasmon is given for light polarised along a, where the crystal conducts best. That polarisation's ε₁ first rises through zero at 0.24 eV, but with an ε₂ of 115 that is too damped to count as a plasmon. The lowest zero that is sharp, or has little loss, is the plasmon at 14.87 eV.", "For light polarised along a, the ε₂ of the transitions between bands is already over 1 at 0.3 eV, the lowest energy that is looked at, so no onset is given. A clear window, in which it stays under 1 just above the plasmon, is looked for only where the plasmon lies under 5 eV.", "At 633 nm, by axis, ε is −5.6 + 30i along a, 12 + 8.5i along b and 10 + 12i along c. Depending on the polarisation, it reflects 63% along a, 36% along b and 40% along c, a contrast of 27 points.", "The absorption of a small sphere of it in water has no strong, clear peak between 0.5 and 5 eV, but rises to 58 μm² per μm³ by 5 eV. The sphere's plasmon needs ε₁ near −3.5 and a small ε₂.", "From 1.30 eV to 4.37 eV, ε₁ is negative for one polarisation and positive for another, and that is the widest of several such stretches. But to count as hyperbolic it has to be larger in size than ε₂ in both, and no such range is 0.05 eV wide. Within that stretch it comes nearest at 2.53 eV, where ε is −10 + 14i along a, 9.5 + 13i along b and 6.6 + 14i along c.", "The remaining notes are on the crystal's structure and ground state.", "Another structure of this formula, one from the Materials Project in space group Amm2, lies 33 meV per atom below the crystal."]}, "run_times": {"this_property": ["r²SCAN single point with independent-particle optics (8 atoms, 672 k-points, 336-point k-mesh for the optics, 88 bands, k·p interpolation between the k-points): 47 s on 4 vCPUs (Intel Xeon)."]}}